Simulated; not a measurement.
{"film": "amorphous In–Ga–Zn oxide (In:Ga:Zn = 2:3:1)", "defect": "an oxygen vacancy", "series": "Oxygen vacancies in amorphous In–Ga–Zn oxide (In:Ga:Zn = 2:3:1), from site to site", "method": "Plane-wave PAW DFT in our DFT code, at the one k-point (¼, ¼, ¼) and at the film's own fixed lattice. r²SCAN found the structures, with the middle of a smooth cutoff at 330 eV in the searches and then at 540 eV. HSE06, DD-PBE0 and HISS are single points at those structures, at 510 eV. DD-PBE0 has 1/ε∞ = 0.282 of exact exchange, by the film's calculated ε∞, and HISS is a double range-separated hybrid. An even number of electrons was relaxed without spin, and then tested for a lower magnetic state in r²SCAN, but in the hybrids only at saddles with a narrow gap. \"HSE06, relaxed\" is no single point, but has each structure converged again in HSE06. At each charge DFT relaxed starting structures about the site, and for a full shell that stayed there a learned potential proposed more. The lowest form at the site was taken, which needn't be the lowest in the cell. Where hops were searched, it then settled, step by step, into any lower minimum that it reaches with its electrons kept, either over less than 0.2 eV or, if that minimum is no hop away, by a way no higher than its lowest hop. Values are for the settled form unless they say otherwise. A vacancy lies at that O site of the perfect film which is left over when all O are matched to those by the least movement, so it can move while trapped electrons stay on some of the same metals. An ionised one often settles at another site, and its main level then includes that move. Annealing, which wasn't done, would let an ionised one find lower sites and the glass close up further about it, and so raise its levels. A formation energy has the Fermi level at the conduction edge, counts O from ½O₂ and H from ½H₂ at rest, and has Kumagai and Oba's correction for a charge's images. A level (q/q′) is the Fermi level at which those charges tie. Levels are counted from the same method's conduction edge in the perfect cell, with its atoms at rest, so a negative one is in the gap and a positive one in the band. That edge is at Γ, from a 2×2×2 mesh. Electrons that spread over more than a quarter of the atoms are the band's, and give no value. Atoms' shares and charges, lengths and harmonic wavenumbers are r²SCAN's. A free energy adds the ideal gas and three modes for each atom that comes or goes, and no other change in the film's vibrations or edges. To see whether the glass itself had relaxed, each full shell's form was undone, with any missing O put back in the best of up to 25 holes. A form one hop away wasn't, and may include such a gain. It's the end of one of the lowest few hops, and others may end lower. In, Ga and Zn count as bonded to O within 2.65, 2.35 and 2.5 Å, and to H within 2.45, 2.2 and 2.25. A bond to O is broken or made if it passes that by 0.15 Å on both sides. Coordinates are in Å from the O, the vacant site, the H or the middle of two H.", "film's_making": "The film is modelled by 8 cubic, periodic and stoichiometric cells of 174 atoms, with no surface and no hydrogen of their own. A learned potential cooled each from a melt, at 10 K/ps from 1,900 to 700 K, at no pressure. r²SCAN relaxed the cells to zero pressure, though a cube keeps a shear stress of about 1 GPa, and aged them: it put a vacancy (neutral, and +2) or a proton at each O, or a hydride beside each metal atom, relaxed, undid that and relaxed again, and kept any form that was over 0.04 eV lower with no O–O or metal–metal bond. A wider search can still find lower ones. A sputtered or ALD film isn't made so, and its structure may differ.", "known_errors": "At 34 sites r²SCAN's search was repeated with twice the effort and another seed. Of their 60 forms, 49 kept their energy within 0.05 eV. Seven came out lower, by up to 0.4 eV (about 30% of r²SCAN's gap), and four higher, by up to 0.75. Forms in five compositions were relaxed again in cells eight times as large, in r²SCAN at the lower cutoff and with no new search. Some bare vacancies then gave their electrons to the band, and fell by 0.4 to 1.5 eV (30% of r²SCAN's gap or more), so the small cell can hold forms that a film wouldn't. They were all three neutral ones whose filled level lay within 0.3 eV of the conduction edge, three of 13 from there to 0.7, and seven of nine at +1 within 0.6, but none of 13 deeper forms. With electrons kept at the defect, 39 levels moved by 0.05 eV (root mean square; 4% of that gap), and 81 formation energies by 0.06, but 20 others, in which more than five atoms move over 0.5 Å, by 0.18 (15%). At the same structures, 16 r²SCAN levels differed in VASP by 0.04 eV, and 40 formation energies by 0.07 (root mean squares; 3 and 5% of the gap). From each method's conduction edge, 29 levels lay on average 0.57 eV higher in r²SCAN than in the RPA with G₀W₀'s edge, and 0.40 higher in HSE06 (19 and 14% of G₀W₀'s gap). DD-PBE0's and HISS's differed from the RPA's by 2 and 5% of it (root mean squares), though their gaps are 17% wider. Where the ionised vacancy barely stays at its site, how far it settles depends on the search. ", "lab_check": "We found no measured thermodynamic level or formation energy of this defect in an amorphous film, so those and their trends with composition are unchecked. In crystalline ZnO, each method makes the vacancy deep, with no stable +1 charge, as is observed. Its filled level's depth there was 32% (1.0 eV) less than its absorption peak's energy in HSE06, which misses our bar of 0.8 eV, and 9 to 11% less in DD-PBE0 and HISS. With no bar set, 53 neutral vacancies' filled levels in amorphous InGaZnO₄ were compared with the mean optical depths of states in two sorts of transistor, which were put down to vacancies only by comparison with DFT. On average HSE06's were 17 and 31% too shallow, DD-PBE0's 36 and 13% too deep, and HISS's within 15%. HSE06's gap of amorphous InGaZnO₄ is 21% under measured ones, and DD-PBE0's and HISS's are 8 to 9% over.", "cell": {"atoms": "In24 Ga36 Zn12 O102", "side_Å": 12.98, "film's_density_g/cm³": 5.81}, "site": "cell 2, site 158 (In2Ga), an O that was chosen at random, apart from its cell's others", "that_O_in_the_perfect_film": {"its_metals_(and_how_many_O_each_has)": "Ga at 1.87 Å (4 O), In at 2.12 Å (6 O), In at 2.14 Å (5 O)", "Bader_charge_e": -1.29, "electron's_potential_energy_over_the_mean_at_O_eV": 0.18, "atoms_within_3.5_Å_xyz": "O 0.00 0.00 0.00; Ga -0.85 1.62 0.39; In 2.09 0.32 -0.15; In -1.22 -1.35 1.14; O -1.95 0.64 1.48; O 1.55 -1.03 -1.92; O -1.80 1.69 -1.24; O 2.23 -0.38 1.83; In -2.55 -0.21 -1.56; O -0.55 -3.07 -0.02; O 0.11 3.04 0.88; Zn -0.25 -2.43 -2.11; O -2.83 -1.71 -0.20"}, "cell's_gap_eV": {"r²SCAN": 1.59, "HSE06": 2.67, "DD-PBE0": 3.68, "HISS": 3.64, "HSE06, relaxed": 2.68}, "calculated_static_permittivity_in_the_correction": 12.9, "charges": [{"charge": "+2", "starting_structures": "25, of which 2 went to another place or bonding", "has_settled_at_another_O_site": {"its_metals_(and_how_many_O_each_has)": "Ga at 1.90 Å (6 O), Ga at 1.93 Å (5 O), In at 2.10 Å (6 O)", "Bader_charge_e": -1.29, "electron's_potential_energy_over_the_mean_at_O_eV": 0.67}, "from_the_chosen_site_Å": 2.91, "film's_change": {"furthest_move": "O by 2.13 Å", "move_over_0.5_Å": "2 O", "bonds_broken": "3 Ga–O", "bonds_made": "1 In–O, 2 Ga–O and 1 Zn–O"}, "atoms_within_3.5_Å_xyz": "O -1.80 0.34 -1.07; In -0.03 0.75 -2.04; Ga 1.41 -1.65 -0.54; O 1.14 1.89 -0.50; Ga 0.45 1.81 1.28; O 0.53 0.31 2.34; O 0.83 -2.32 1.13; O -0.11 -2.39 -1.44; O 1.53 -0.72 -2.23; O 2.78 -0.47 0.30; O -1.19 2.48 1.54; In 2.22 -0.87 2.42; Zn 3.14 1.36 -0.35", "formation_energy_eV": {"r²SCAN": 2.58, "HSE06": 2.76, "DD-PBE0": 3.65, "HISS": 3.69, "HSE06, relaxed": 2.81}, "of_which_the_images'_correction_in_r²SCAN_eV": 0.39, "formation_energy_at_the_chosen_site,_before_it_settles_eV": {"r²SCAN": 3.03, "HSE06": 3.28, "DD-PBE0": 4.19, "HISS": 4.26, "HSE06, relaxed": 3.33}}, {"charge": "+1", "starting_structures": "4, of which 1 gave electrons to the conduction band", "trapped_electrons": {"of_the_highest_filled_level": "In with 4 O has 32% (and gains 0.41 e)"}, "film's_change": {"furthest_move": "Ga by 1.14 Å", "move_over_0.5_Å": "1 Ga and 2 O", "bonds_broken": "1 Zn–O", "bonds_made": "1 Ga–O"}, "trapped_electrons'_Kohn–Sham_level_eV": {"r²SCAN": -0.33, "HSE06": -0.72, "DD-PBE0": -1.55, "HISS": -1.08, "HSE06, relaxed": -0.82}, "formation_energy_eV": {"r²SCAN": 2.96, "HSE06": 3.0, "DD-PBE0": 3.48, "HISS": 3.69, "HSE06, relaxed": 3.03}, "of_which_the_images'_correction_in_r²SCAN_eV": 0.12}, {"charge": "0", "starting_structures": "34", "trapped_electrons": {"of_the_highest_filled_level": "In with 4 O has 26% (and gains 0.63 e)"}, "film's_change": {"furthest_move": "Ga by 1.16 Å", "move_over_0.5_Å": "1 Ga and 2 O", "bonds_made": "1 Ga–O"}, "atoms_within_3.5_Å_xyz": "In -1.13 -1.40 1.27; In 2.28 0.45 -0.16; O -1.86 0.67 1.48; O 1.54 -0.82 -1.77; O -1.66 1.52 -1.26; O 2.18 -0.31 1.76; Ga -1.86 2.20 0.47; In -2.54 -0.36 -1.47; O -0.56 -3.18 -0.11; O -0.42 3.22 0.89; O -2.86 -1.79 -0.06; Zn -0.38 -2.62 -2.10", "trapped_electrons'_Kohn–Sham_level_eV": {"r²SCAN": 0.07, "HSE06": -0.18, "DD-PBE0": -0.91, "HISS": -0.32, "HSE06, relaxed": -0.41}, "formation_energy_eV": {"r²SCAN": 3.12, "HSE06": 3.03, "DD-PBE0": 3.18, "HISS": 3.63, "HSE06, relaxed": 3.01}}], "level_(+2/0)_from_the_conduction_edge_eV": {"r²SCAN": 0.27, "HSE06": 0.14, "DD-PBE0": -0.23, "HISS": -0.03, "HSE06, relaxed": 0.1}, "stable_charge_at_the_conduction_edge,_before_any_hop": {"r²SCAN": "+2", "HSE06": "+2", "DD-PBE0": "0", "HISS": "0", "HSE06, relaxed": "+2"}, "those_methods_agree_on_it": false, "levels_with_every_charge_at_the_chosen_site_eV": {"(+2/0)": {"r²SCAN": 0.04, "HSE06": -0.12, "DD-PBE0": -0.5, "HISS": -0.32, "HSE06, relaxed": -0.16}, "(+2/+1)": {"r²SCAN": -0.07, "HSE06": -0.28, "DD-PBE0": -0.71, "HISS": -0.58, "HSE06, relaxed": -0.29}, "(+1/0)": {"r²SCAN": 0.15, "HSE06": 0.04, "DD-PBE0": -0.3, "HISS": -0.06, "HSE06, relaxed": -0.02}}, "correlation_energy_U_there,_the_second_electron's_level_less_the_first's_eV": {"r²SCAN": 0.22, "HSE06": 0.32, "DD-PBE0": 0.41, "HISS": 0.52, "HSE06, relaxed": 0.27}, "notes": ["At charge +1, in r²SCAN, the highest filled level lies over the conduction edge or within 0.6 eV of it, so in a larger cell the band may take its electrons.", "At charge 0, in r²SCAN and HSE06, the highest filled level lies over the conduction edge or within 0.3 eV of it, so in a larger cell the band may take its electrons."], "note_on_the_runs": "A run of rough relaxations has up to four, with the time of all and the steps of the longest.", "run_times": ["rough r²SCAN relaxations of a search, in our DFT code, 43 runs (173 to 174 atoms): 63 to 2,982 s each on 4 vCPUs (AMD EPYC, Intel Xeon).", "relaxations with a learned potential, and not DFT, 2 runs (173 atoms): 7 s each on one shared H100.", "r²SCAN relaxation and single point, in our DFT code, 5 runs (173 to 174 atoms): 260 to 669 s each on 8 vCPUs (AMD EPYC, Intel Xeon).", "single points in HSE06, DD-PBE0, HISS, with the search for lower states, in our DFT code, 4 runs (173 atoms): 41 to 96 s each on one H100.", "HSE06 relaxation and single point, in our DFT code, 4 runs (173 atoms): 23 to 58 s each on one H100.", "the molecule O₂ in each method, in our DFT code (2 atoms): 42 s on one H200.", "r²SCAN force constants by finite differences, in our DFT code (174 atoms): 328 s on 8 vCPUs (Intel Xeon).", "single points in HSE06, DD-PBE0, HISS, with the search for lower states, in our DFT code (174 atoms): 1,868 s on 16 vCPUs (Intel Xeon).", "HSE06 relaxation and single point, in our DFT code (174 atoms): 1,232 s on 16 vCPUs (Intel Xeon).", "single points in r²SCAN, HSE06, DD-PBE0, HISS, with the search for lower states, in our DFT code (174 atoms): 2,889 s on 32 vCPUs (AMD EPYC).", "single points in HSE06, with the search for lower states, in our DFT code (174 atoms): 39 s on one H100."]}